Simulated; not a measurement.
{"material": "amorphous Si₄₄Al₂₇B₂₁P₈ oxide", "family": "silicate glasses and oxynitrides", "design": {"base": "Si", "second": "Al", "second_percent": 27, "third": "B", "third_percent": 21, "fourth": "P", "fourth_percent": 8, "nitrogen": 0}, "nominal_atomic_percent": {"Al": 9.64, "B": 7.5, "O": 64.29, "P": 2.86, "Si": 15.71}, "method": "One cell of this glass, which learned potentials quenched from the melt and DFT then relaxed. One cell's values scatter about the glass's. Springs kept the hot anions from pairing. So fast a quench leaves more disorder than a real glass has, and the composition may really crystallise or unmix. VASP then calculated the cells in r²SCAN+rVV10 at one k-point, without spin. A cell counts as relaxed if no force is over 0.15 eV/Å. A learned potential proposes how the ions follow a strain or a field, and directions in which it slides are pinned. That can leave one cell's modulus a fifth too high. The moduli are Voigt's averages, an upper bound. Neighbours are counted within 1.32 times the cation's usual distance to its three nearest anions, and their means are over the cations. The mean bond length averages each kind of bond's median. The formation energy is from the elements' crystals and molecules, whose runs had their own cutoff and k-meshes, with no correction. The electrons' responses are plain r²SCAN's. The spectrum is of independent electrons on a finer mesh, with the empty bands raised by HSE06's shift. Tauc's line is fitted where α is 30,000 to 200,000 per cm, and no gap is given where it ends well below the cells' lowest transitions. The index is at 633 nm, from ε∞ in a finite field, with that spectrum's dispersion.", "check_against_measurements": {"summary": "Against measurements on dense films and bulk glasses of oxides and oxynitrides, this method's mean error, and its root-mean-square error in a change, were: density 1% low and 5% (45 cases); Young's modulus 18% low and 21% (29 cases); index 1% high and 3% (34 cases); dielectric constant κ 3% low and 37% (76 cases); Tauc gap 13% low and 23% (31 cases, and 1 with no value). Over amorphous materials of all sorts, they were 1% high and 2% for 50 bond lengths, and 1% high and 13% for 53 coordination numbers. No formation energy or thermal conductivity was compared.", "properties": {"density": {"bar": "met", "least_change_taken_as_resolved": "12%"}, "Young's modulus": {"bar": "missed, with an error in a change of 21% (23% among films), against a bar of 11% and 64% for predicting no change", "least_change_taken_as_resolved": "26%"}, "refractive index": {"bar": "missed, with an error in a change of 4.1% among films, against a bar of 3.5% and 19% for predicting no change", "least_change_taken_as_resolved": "7%"}, "dielectric constant κ": {"bar": "missed, with an error in a change of 37% (45% among films), against a bar of 15% and 90% for predicting no change", "least_change_taken_as_resolved": "57%"}, "Tauc gap": {"bar": "missed, with an error in a change of 23%, against a bar of 9% and 39% for predicting no change", "least_change_taken_as_resolved": "26%"}, "mean bond length": {"bar": "missed, with an error in a change of 2.7% among films, against a bar of 2% and 22% for predicting no change", "least_change_taken_as_resolved": "4%"}, "mean coordination number": {"bar": "missed, with an error in a change of 13% (15% among films), against a bar of 10% and 69% for predicting no change", "least_change_taken_as_resolved": "17%"}}}, "caution": "Some of these results are doubtful; see the notes after them.", "atoms_in_the_cell": {"Al": 10, "B": 7, "O": 65, "P": 3, "Si": 16}, "density_g_per_cm3": 2.34, "youngs_modulus_gpa": 58.69, "mean_coordination": 3.778, "mean_bond_length_angstrom": 1.608, "formation_energy_ev_per_atom": -2.88, "static_dielectric_constant": 4.454, "refractive_index": 1.507, "tauc_gap_ev": 7.136, "bulk_modulus_gpa": 40.713, "shear_modulus_gpa": 23.295, "electronic_dielectric_constant": 2.247, "hse06_gap_between_levels_at_gamma_ev": 6.184, "failures": [], "structure_from_the_learned_potential": {"cubic_cell_side_angstrom": 11.112, "positions_angstrom": {"Al": [[1.89, 0.022, 5.743], [4.155, 8.993, 6.35], [8.796, 7.521, 6.833], [8.863, 10.614, 7.497], [1.303, 5.532, 10.558], [3.903, 1.29, 3.526], [7.316, 0.539, 10.412], [4.578, 4.369, 3.707], [3.619, 9.005, 10.549], [8.597, 3.391, 10.876]], "B": [[4.683, 6.542, 7.771], [7.329, 7.085, 4.684], [2.725, 10.661, 8.318], [10.257, 9.614, 2.359], [0.624, 5.202, 6.065], [3.356, 6.904, 4.691], [6.445, 1.167, 7.915]], "O": [[8.224, 6.122, 4.306], [10.317, 6.087, 2.699], [1.368, 5.709, 7.062], [9.215, 6.215, 7.887], [1.233, 3.057, 4.391], [3.878, 0.501, 1.995], [5.379, 9.613, 5.332], [1.246, 3.85, 10.997], [6.518, 7.709, 3.78], [0.092, 1.289, 10.865], [10.016, 1.876, 5.071], [2.428, 3.401, 7.83], [8.658, 4.861, 9.866], [1.402, 7.015, 0.386], [6.573, 8.031, 9.804], [2.582, 5.568, 9.396], [7.509, 0.493, 7.4], [10.939, 5.864, 9.649], [0.684, 9.899, 5.601], [1.087, 1.562, 6.465], [7.142, 0.575, 1.008], [3.641, 5.839, 4.096], [9.259, 10.369, 1.9], [7.0, 3.491, 0.407], [2.707, 9.149, 1.089], [10.295, 9.237, 3.721], [7.324, 7.433, 5.984], [10.16, 0.022, 8.55], [0.043, 2.42, 8.649], [9.345, 10.311, 5.816], [1.485, 7.437, 2.949], [5.515, 6.022, 8.807], [4.846, 9.949, 0.202], [4.664, 9.196, 2.831], [3.029, 10.358, 6.952], [4.27, 7.4, 10.472], [9.967, 3.349, 0.801], [0.653, 5.824, 4.86], [0.105, 9.139, 1.52], [8.765, 1.8, 9.976], [6.144, 1.052, 9.239], [3.425, 3.064, 3.124], [6.155, 5.989, 0.104], [2.627, 0.552, 4.372], [8.005, 5.457, 1.762], [10.196, 7.996, 5.867], [2.842, 9.695, 9.21], [3.122, 7.981, 5.296], [11.025, 4.035, 6.295], [5.525, 4.7, 2.33], [4.666, 7.86, 7.556], [8.498, 8.864, 8.005], [5.376, 1.428, 4.396], [8.115, 10.085, 10.189], [7.541, 2.659, 5.312], [7.039, 10.241, 3.291], [1.091, 2.278, 1.928], [3.916, 5.597, 7.156], [9.028, 7.387, 10.1], [1.532, 4.844, 2.553], [8.384, 1.389, 3.124], [5.685, 1.959, 7.06], [5.233, 3.868, 5.203], [9.194, 3.849, 3.595], [2.257, 0.813, 8.591]], "P": [[5.624, 6.851, 10.103], [10.411, 9.381, 5.253], [9.481, 6.036, 9.383]], "Si": [[2.58, 5.036, 7.915], [0.317, 2.724, 0.557], [8.08, 8.64, 9.594], [1.81, 3.295, 2.923], [4.123, 10.112, 1.623], [1.401, 8.16, 1.48], [5.932, 2.444, 5.518], [5.92, 9.238, 3.872], [1.497, 2.119, 8.023], [8.709, 2.448, 4.257], [0.204, 2.659, 5.513], [10.295, 1.29, 9.515], [7.896, 0.091, 2.313], [6.619, 4.816, 1.203], [0.708, 6.039, 3.271], [8.917, 5.352, 3.072]]}}, "structure_relaxed_by_dft": {"cubic_cell_side_angstrom": 11.101, "positions_angstrom": {"Al": [[1.888, 0.024, 5.727], [4.142, 8.994, 6.347], [8.79, 7.507, 6.835], [8.848, 10.592, 7.482], [1.315, 5.523, 10.552], [3.908, 1.295, 3.51], [7.312, 0.532, 10.412], [4.561, 4.37, 3.707], [3.603, 8.989, 10.535], [8.58, 3.381, 10.859]], "B": [[4.679, 6.539, 7.754], [7.315, 7.073, 4.687], [2.707, 10.646, 8.314], [10.249, 9.605, 2.362], [0.616, 5.203, 6.062], [3.348, 6.907, 4.68], [6.434, 1.157, 7.904]], "O": [[8.219, 6.12, 4.298], [10.308, 6.095, 2.679], [1.366, 5.712, 7.055], [9.226, 6.206, 7.885], [1.23, 3.061, 4.395], [3.893, 0.523, 1.972], [5.365, 9.613, 5.325], [1.248, 3.838, 10.985], [6.494, 7.697, 3.787], [0.094, 1.277, 10.849], [10.002, 1.874, 5.073], [2.421, 3.401, 7.81], [8.654, 4.854, 9.863], [1.41, 7.005, 0.389], [6.577, 8.004, 9.803], [2.589, 5.567, 9.386], [7.496, 0.481, 7.378], [10.936, 5.839, 9.649], [0.676, 9.901, 5.562], [1.086, 1.557, 6.459], [7.125, 0.566, 1.018], [3.628, 5.837, 4.091], [9.269, 10.39, 1.91], [6.986, 3.473, 0.409], [2.711, 9.145, 1.087], [10.267, 9.204, 3.719], [7.312, 7.414, 5.994], [10.143, 0.015, 8.531], [0.031, 2.416, 8.636], [9.335, 10.293, 5.805], [1.495, 7.434, 2.954], [5.511, 6.016, 8.795], [4.842, 9.941, 0.172], [4.675, 9.208, 2.81], [3.011, 10.35, 6.942], [4.271, 7.392, 10.468], [9.95, 3.329, 0.796], [0.635, 5.819, 4.852], [0.113, 9.132, 1.527], [8.748, 1.787, 9.968], [6.141, 1.032, 9.232], [3.419, 3.061, 3.124], [6.139, 5.967, 0.097], [2.636, 0.556, 4.36], [7.993, 5.449, 1.754], [10.185, 7.988, 5.868], [2.819, 9.674, 9.202], [3.118, 7.988, 5.283], [11.004, 4.034, 6.297], [5.519, 4.694, 2.337], [4.656, 7.861, 7.549], [8.488, 8.851, 8.0], [5.382, 1.435, 4.379], [8.111, 10.067, 10.196], [7.533, 2.683, 5.313], [7.058, 10.223, 3.306], [1.083, 2.268, 1.934], [3.913, 5.593, 7.136], [9.032, 7.369, 10.091], [1.53, 4.839, 2.55], [8.363, 1.408, 3.125], [5.671, 1.952, 7.049], [5.218, 3.872, 5.203], [9.202, 3.854, 3.589], [2.252, 0.814, 8.593]], "P": [[5.616, 6.836, 10.093], [10.397, 9.364, 5.24], [9.485, 6.018, 9.377]], "Si": [[2.581, 5.036, 7.905], [0.317, 2.712, 0.556], [8.08, 8.624, 9.593], [1.805, 3.29, 2.925], [4.132, 10.12, 1.599], [1.409, 8.154, 1.482], [5.926, 2.451, 5.512], [5.916, 9.235, 3.868], [1.494, 2.117, 8.018], [8.703, 2.46, 4.259], [0.2, 2.659, 5.517], [10.278, 1.279, 9.502], [7.894, 0.098, 2.323], [6.606, 4.803, 1.2], [0.706, 6.039, 3.266], [8.912, 5.355, 3.064]]}}, "notes_on_the_results": {"known_limit": "Over the 6 cells of amorphous Si₄₄Al₂₇B₂₁P₈ oxide, 3 of the 45 B atoms have only two neighbours. The learned potential's fast quench often leaves such atoms, so boron's coordination here, and the properties that depend on it, needn't be a real glass's."}, "run_times": ["melt and quench on the learned potential PET-MAD-S 1.6 (with VASP's single points, to correct its pressure), 6 runs (98 to 101 atoms): 3,037 to 4,593 s each on 4 vCPUs (Intel Xeon).", "r²SCAN+rVV10 relaxation in VASP, 6 runs (98 to 101 atoms): 201 to 976 s each on 16 vCPUs (AMD EPYC, Intel Xeon).", "r²SCAN response to a field in VASP, 4 runs (98 to 101 atoms): 621 to 1,449 s each on 16 vCPUs (AMD EPYC, Intel Xeon).", "r²SCAN response to a field in VASP (again, by damped steps, as the Born charges had missed their sum rule) (101 atoms): 2,565 s on 16 vCPUs (AMD EPYC).", "r²SCAN+rVV10 force constants in VASP, 4 runs (98 to 101 atoms): 587 to 829 s each on 16 vCPUs (AMD EPYC, Intel Xeon).", "r²SCAN+rVV10 elastic constants in VASP, 6 runs (98 to 101 atoms): 579 to 1,985 s each on 16 vCPUs (AMD EPYC, Intel Xeon).", "HSE06 levels in VASP, 4 runs (98 to 101 atoms): 108 to 122 s each on 16 vCPUs (AMD EPYC).", "r²SCAN optical spectrum in VASP, 4 runs (98 to 101 atoms): 397 to 816 s each on 16 vCPUs (AMD EPYC, Intel Xeon)."]}